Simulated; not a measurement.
{"formula": "Co3Se4", "space_group": "C2/m", "property": "effective masses", "method": {"name": "HSE06 without spin–orbit coupling or phonons, as the bare bands' conductivity masses, averaged over each edge's carriers at 300 K", "program": "dft"}, "notes": ["Holes at 300 K, from the DFT code's levels in HSE06, without spin–orbit coupling, which isn't set up here for magnets. The sums are on a k-mesh of 28,560 points, which is filled where there are carriers. HSE06's levels were found at 863 distinct points, and give a gap of 0.15 eV.", "HSE06 can open a false gap in a magnetic chalcogenide, pnictide or intermetallic compound of V, Cr, Fe, Co or Ni that is really a metal, or make a real gap far too wide: in one of our tests three times the measured one.", "The remaining notes are on the crystal's structure and ground state.", "A real form can lie above another if it is made at high pressure or temperature. DFT can also misrank two forms, as r²SCAN puts rutile above anatase, and hcp Co above bcc.", "r²SCAN can give a metal moments that are too large, or that the real one lacks, and can choose the wrong order."], "caution": "Some of these results are doubtful; see the notes after them.", "values": {"electron_mass_mₑ": 0.52, "electron_mass_in_the_lightest_direction_mₑ": 0.35, "electron_mass_in_the_heaviest_direction_mₑ": 1.9, "electron_density_of_states_mass_mₑ": 1.4, "effective_density_of_conduction_states_at_300_K_per_cm3": 4.3e+19, "hole_mass_mₑ": 0.39, "hole_mass_in_the_lightest_direction_mₑ": 0.24, "hole_mass_in_the_heaviest_direction_mₑ": 0.73, "hole_density_of_states_mass_mₑ": 0.43, "effective_density_of_valence_states_at_300_K_per_cm3": 7.2e+18}, "structure": {"cell": {"a": 12.323, "b": 3.57, "c": 6.181, "beta": 119.66}, "sites": [["Co", "2a", 0, 0, 0], ["Co", "4i", 0.2544, 0, 0.2438], ["Se", "4i", 0.1337, 0, 0.8035], ["Se", "4i", 0.3633, 0, 0.6968]], "relaxed_in": "r²SCAN", "starting_structure": "a measured one from the Crystallography Open Database"}, "ground_state": {"method": "r²SCAN", "program": "dft", "energy_above_hull_meV_per_atom": 36, "magnetic_order": "antiferromagnetic"}, "notes_on_the_results": {"notes": ["Electrons at 300 K, from the DFT code's levels in HSE06, without spin–orbit coupling, which isn't set up here for magnets. The sums are on a k-mesh of 7,200 points, which is filled where there are carriers. HSE06's levels were found at 2,395 distinct points, and give a gap of 0.10 eV.", "Over all their valleys, the conductivity mass is 0.35 mₑ along b, 0.41 at 3° from a and 1.92 at 3° from the normal to the ab plane, with a harmonic mean of 0.52. The density-of-states mass is 1.43 mₑ, and so the complexity factor is 4.6, which is that mass over the conductivity mass's harmonic mean in all three directions, both unrounded, to the power 3/2. Among the calculated states within 0.1 eV of the edge and the valleys within 0.2 eV, the next band of its spin lies at least 0.14 eV higher at the same wavevector.", "HSE06 can misplace one valley against another by 0.1 eV. The assured values, the least that are left with any one moved that far, though none beyond 0.2 eV is moved towards the edge, are 0.98 mₑ for the density-of-states mass and 2.7 for the complexity factor. With such a move either way, of the farther valleys too, or with none, the conductivity mass is estimated at 0.33 to 0.40 mₑ in whichever direction is then lightest, and 0.89 to 2.68 in the heaviest.", "The magnetic cell is twice as large as the crystal's primitive cell. That folds the bands, so the next band can be the same one, brought from another wavevector.", "In these bands the largest site moment is 2.40 μB, against r²SCAN's 2.09 μB. The masses are averaged over any magnetic domains, with the moments held in their order, which a real crystal may have lost at 300 K.", "The least direct gap is only 0.40 eV. Light masses often go nearly as that gap, and then share HSE06's error in it. Their mean at 300 K can be well above the mass at the edge itself.", "These values aren't quite converged: between two k-meshes the masses differ by up to 11%, and the complexity factors by up to 3%.", "Over all their valleys, the conductivity mass is 0.24 mₑ at 2° from the normal to the bc plane, 0.48 at 2° from c and 0.73 along b, with a harmonic mean of 0.39. The density-of-states mass is 0.43 mₑ, and so the complexity factor is 1.2, which is that mass over the conductivity mass's harmonic mean in all three directions, both unrounded, to the power 3/2. Among the calculated states within 0.1 eV of the edge, the next band of its spin lies at least 0.97 eV lower at the same wavevector.", "The remaining notes are on the crystal's structure and ground state.", "The crystal lies 36 meV per atom above another structure of this formula, one from the Materials Project in space group Fd-3m.", "The ground state's bands, in r²SCAN, touch or overlap only slightly, and that functional can close a real gap."], "on_the_method": {"known_error": "We have no test on magnets or on so narrow a gap, and in our tests on 15 crystals without moments and with gaps over 1 eV, HSE06's electron masses were typically 10% from the measured ones, while holes' are less sure."}}, "run_times": {"this_property": ["HSE06 single point with band energies, 419 runs (14 atoms, 80 k-points, spin-polarised): from 2.0 min to 4.5 min (both of those: bands at 8 k-points) on 16 vCPUs (AMD EPYC), summing to 22 h.", "PBEsol+U single point, 6 runs (14 atoms, 12 k-points, spin-polarised): 6 to 16 s each on 4 vCPUs (AMD EPYC), summing to 69 s.", "PBEsol+U search for the lowest filling of the orbitals (14 atoms, 12 k-points, spin-polarised, light settings): 1.9 min on 4 vCPUs (AMD EPYC).", "HSE06 single point with band energies (14 atoms, 80 k-points, bands at 9 k-points, spin-polarised): 2.2 h on 16 vCPUs (AMD EPYC).", "Together these used 383 vCPU-hours."]}}